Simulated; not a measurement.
{"formula": "BaPt2Sn2", "space_group": "C2/m", "property": "electric field gradients and quadrupole couplings", "method": {"name": "r²SCAN", "program": "dft", "known_error": "These runs use's own PAW data, which differ from the ground state's."}, "notes": ["The gradients are for atoms at rest. Vzz is the tensor's principal value of largest size. A coupling is the size of eQVzz/h, for the isotope's tabulated quadrupole moment Q (Stone, IAEA, INDC(NDS)-0833, 2021).", "Spin–orbit coupling is left out, which can move the gradients at and beside Pt and Sn. In our tests it moved some heavy elements' by next to nothing, and Bi's in Bi₂Se₃ by over half.", "We haven't compared a gradient at Pt with measurement, so the known error doesn't cover it."], "caution": "Some of these results are doubtful; see the notes after them.", "values": {"sites": {"Ba": {"Vzz_1e21_V_per_m2": -13.6, "asymmetry": 0.34, "isotope": "137Ba", "quadrupole_coupling_size_MHz": 77.3, "highest_NQR_line_MHz": 39.4}, "Pt": {"Vzz_1e21_V_per_m2": -21.5, "asymmetry": 0.58, "Vzz_axis": "along b (towards a neighbouring Pt)"}, "Sn": {"Vzz_1e21_V_per_m2": 14.7, "asymmetry": 0.11}}}, "structure": {"cell": {"a": 6.648, "b": 7.047, "c": 6.168, "beta": 117.67}, "sites": [["Ba", "2a", 0, 0, 0], ["Pt", "4h", 0, 0.1991, 0.5], ["Sn", "4i", 0.3881, 0, 0.6953]], "relaxed_in": "r²SCAN", "starting_structure": "a calculated one from the Alexandria database"}, "ground_state": {"method": "r²SCAN", "program": "dft", "energy_above_hull_meV_per_atom": 50, "magnetic_order": "none"}, "notes_on_the_results": {"notes": ["By Löwdin's projections in the DFT code, Pt's d orbitals hold 9.11 electrons, and dxy + dx²−y² − (dxz + dyz)/2 − dz² is +0.09, with z along the axis of Vzz. These counts move charge from anions to cations, so they compare only between sites with like neighbours, and to about 0.03 electron. A positive imbalance makes Vzz more positive, but uneven p orbitals, which aren't counted, often outweigh it.", "The gradient at Pt is what is left of large parts that cancel.", "At Ba and Sn, a coarser mesh of k-points may change the gradient by up to a quarter, or by 0.04 × 10²¹ V/m² where it is small.", "The remaining notes are on the crystal's structure and ground state.", "The crystal lies 50 meV per atom above another structure of this formula, one from OQMD in space group P2_1/m."]}, "run_times": {"this_property": ["r²SCAN single point with electric field gradients (5 atoms, 3,757 k-points): 21 s on 16 vCPUs (Intel Xeon).", "r²SCAN single point with electric field gradients on a coarser k-mesh as a check (5 atoms, 1,600 k-points): 79 s on 4 vCPUs (Intel Xeon).", "r²SCAN single point (5 atoms, 720 k-points): 36 s on 4 vCPUs (Intel Xeon).", "Together these used 13 vCPU-minutes."]}}